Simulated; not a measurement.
{"formula": "NaYbAs2O7", "space_group": "C2", "property": "Bader charges", "method": {"name": "r²SCAN, with Bader's analysis of the density", "program": "our DFT code", "known_error": "In our tests on over 100 crystals, our DFT code's and VASP's mean charges of an element differed by 0.01 e in the median, and by about 0.3 e at most, in perchlorates, where our DFT code's match a calculation with all the electrons."}, "notes": ["A Bader charge is not an oxidation state: in a salt it's usually smaller, and in an alloy it also counts how the atoms share the space.", "Our own script averages the atoms' charges, and gives any maximum of the density on a bond between two like atoms of a non-metal or metalloid to those atoms.", "The values leave out spin–orbit coupling.", "The remaining notes are on the crystal's structure and ground state.", "r²SCAN binds trivalent Yb too weakly, by about 0.6 eV for each Yb atom beyond its usual error, and divalent YbCl₂ by 0.4, in our tests against measurement. It also puts Yb's filled 4f levels too high, which narrows the gap of a compound of divalent Yb or closes it.", "Beside the open 4f shell of trivalent Ce, Eu or Yb, the gap in r²SCAN usually opens at the 4f levels, and was 4 to 8 times too narrow in our tests on five oxides.", "With spin–orbit coupling a gap in r²SCAN is usually too narrow, so it needn't be nearer the real one than the gap without.", "r²SCAN can choose the wrong magnetic order, or give one to a crystal that really has none."], "caution": "The crystal's structure or ground state is in some doubt; see the notes after the results.", "structure": {"cell": {"a": 7.065, "b": 9.067, "c": 4.939, "beta": 102.31}, "sites": [["Na", "2a", 0, 0, 0], ["Yb", "2a", 0, 0.6154, 0], ["As", "4c", 0.2132, 0.2869, 0.4152], ["O", "2b", 0, 0.2192, 0.5], ["O", "4c", 0.1263, 0.7992, 0.2847], ["O", "4c", 0.1759, 0.4484, 0.2529], ["O", "4c", 0.244, 0.6507, 0.7919]], "relaxed_in": "r²SCAN", "starting_structure": "a calculated one from the Alexandria database"}, "values": {"mean_charges_e": {"Na": 0.9, "Yb": 2.26, "As": 2.87, "O": -1.27}, "mean_basin_volumes_Å3": {"Na": 8.9, "Yb": 12.4, "As": 7.7, "O": 16.8}}, "ground_state": {"method": "r²SCAN", "program": "our DFT code", "energy_above_hull_meV_per_atom": 4, "magnetic_order": "ferromagnetic", "kind_of_order_is_decided_in_this_method": false}, "notes_on_the_results": {"notes": ["The remaining notes are on the crystal's structure and ground state.", "The magnetic order is undecided, since the lowest states are too close to rank with confidence.", "The gap depends on the order: in r²SCAN and on the same k-points, another state, with opposed spins and no net moment, has a gap that is 0.06 eV wider."]}, "run_times": {"this_property": ["Our DFT code, r²SCAN single point with Bader charges (11 atoms, 288 k-points, spin-polarised): 91 s on 16 vCPUs (Intel Xeon)."]}}